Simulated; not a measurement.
{"material": "amorphous Ta₀.₉Hf₀.₁O₂.₄₅ on monolayer MoS₂", "family": "amorphous insulators on monolayer channels", "design": {"channel": "MoS2", "host": "Ta", "guest": "Hf", "share": 0.1, "nitrogen": 0}, "what": "band alignment of amorphous Ta₀.₉Hf₀.₁O₂.₄₅ and monolayer MoS₂, as the mean of 16 stacks", "method": "A stack is periodic, with one perfect trigonal prismatic sheet of 12 formula units between the two faces of a film of the insulator. The film was melted and quenched alone by the learned potential PET-MAD, with every mass set to 25 u, and four hydrogens on each face, which extra anions balance (two H₂O in an oxide). Restraints kept it within 21 Å, the anions apart, and each hydrogen on an anion near its face. That potential, with D3's dispersion, laid the sheet on the film and set the stack's height. Then r²SCAN+rVV10 relaxed its atoms for up to about eight steps at Γ, and r²SCAN at one other k-point lined up the sheet and the film's middle by the potentials at their atoms. The insulator's edges are medians over 6 cells of the glass alone, which PET-MAD quenched and r²SCAN relaxed. They are from PBE0 with 1/ε∞ of exact exchange, in one snapshot of PET-MAD's zero-point and 300 K vibrations. The sheet is cut from the 2H crystal, as r²SCAN+rVV10 relaxes that. Its edges are the free sheet's in HSE06, each moved as spin–orbit coupling moves r²SCAN's. The code is our DFT code, but for the crystal, the spin–orbit shifts and the glass's ε∞, which are VASP's. The optical permittivity is from r²SCAN in VASP.", "check_against_measurements": {"summary": "This method failed its check, against 20 barriers for holes by photoemission on MoS₂ and WS₂ of one or more layers. A change of insulator was 1.31 eV off (root mean square), where 0.5 was allowed and predicting no change gives 1.28. The values were 1.0 eV off, and the worst, one each of TiO₂ and ZnO, 2.5 eV. Three changes of channel on silica were 0.95 eV off, against 0.57. Six conduction edges by internal photoemission were from 0.4 eV too low to 1.4 eV too high. These figures are from before hydrogen was tethered to the anions in the melt. The channel's gap, which the barrier for electrons subtracts, is unchecked, as are the density, the permittivity and the bonds.", "properties": {}}, "caveats": ["The barriers rest on the dipoles of the film's faces, which the potential and the assumed amount of hydrogen set, and the standard errors leave that out. The potential feels no long-range field, and nothing keeps a film unpolarised. So a stack's barriers are for the film's middle, between faces whose own can differ by 2 eV. An insulator that is grown on a sheet may meet it quite differently, and its screening of the sheet's gap isn't included.", "A stack has a gap if r²SCAN gives it over 0.3 eV at its one k-point. The others are averaged in, and the mean is unsound if they are the majority.", "By our own rule, a cell is partly crystallised if its cations' strongest Bragg peak is over half a perfect crystal's. Glassy ones have 0.15 to 0.4 of it, and some lie between.", "The hybrid's gaps of these glasses can miss those of real films by about 2 eV either way. Silica's is 9.9 eV against a measured 8.9 (Afanas'ev and Stesmans, 2000).", "The quick quench leaves defects in some films, such as molecules of water, or silicon with under four anions."], "percent_of_stacks_with_a_gap": 100.0, "channel_gap_ev": 2.088, "values": {"electron_barrier_ev": 1.193, "hole_barrier_ev": 2.344, "insulator_gap_ev": 5.626, "density_g_cm3": 7.038, "optical_permittivity": 3.941}, "standard_errors_of_sampling": {"electron_barrier_ev": 0.124, "hole_barrier_ev": 0.125, "insulator_gap_ev": 0.121, "density_g_cm3": 0.142, "optical_permittivity": 0.052}, "standard_deviation_between_stacks_ev": 0.404, "with_the_glass_edges_from": {"r2scan": {"electron_barrier_ev": 0.536, "hole_barrier_ev": 1.363}, "hse06": {"electron_barrier_ev": 0.921, "hole_barrier_ev": 2.049}, "dielectric_dependent_pbe0_at_rest": {"electron_barrier_ev": 1.293, "hole_barrier_ev": 2.483}}, "partly_crystallised_but_counted_with_the_rest": {"stacks": "0 of 16", "cells_of_the_glass": "0 of 6"}, "estimate_for_four_sheets": {"how": "No such stack was calculated. Four free sheets' edges are placed by the potentials at their outermost sheet's atoms, in the monolayer's line-up. They are from a 6×6 k-mesh, which can widen the gap by about 0.1 eV.", "electron_barrier_ev": 1.201, "hole_barrier_ev": 2.884, "channel_gap_ev": 1.541}, "definitions": "The barrier for holes is the channel's valence edge less the insulator's, and that for electrons is the insulator's conduction edge less the channel's. By our own rule, the glass's valence edge passes over one filled level for every 20 anions, which in oxides usually puts it 0.2 to 0.7 eV under the highest, and with nitrogen can put it further. Its conduction edge passes over up to as many empty levels that are spread over fewer than ten atoms.", "run_times": ["r²SCAN and HSE06 on the channel in our DFT code, 2 runs (3 to 12 atoms): 8 to 30 s each on 16 vCPUs (AMD EPYC, Intel Xeon).", "melt, quench and vibrations of the glass with PET-MAD, 6 runs (100 atoms): 1,590 to 1,985 s each on 4 vCPUs (AMD EPYC).", "r²SCAN relaxation of the glass in our DFT code, 6 runs (100 atoms): 165 to 435 s each on 16 vCPUs (AMD EPYC, Intel Xeon).", "levels of the glass in our DFT code, once with HSE06 and twice with dielectric-dependent PBE0, 6 runs (100 atoms): 236 to 501 s each on 16 vCPUs (AMD EPYC).", "melt and quench of the film with PET-MAD, 16 runs (119 atoms): 1,357 to 2,271 s each on 4 vCPUs (AMD EPYC, Intel Xeon).", "relaxation of the sheet on the film with PET-MAD and D3, 16 runs (155 atoms): 177 to 1,495 s each on 4 vCPUs (AMD EPYC, Intel Xeon).", "r²SCAN+rVV10 relaxation of the stack in our DFT code, 16 runs (155 atoms): 76 to 214 s each on 16 vCPUs (AMD EPYC, Intel Xeon)."]}